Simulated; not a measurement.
{"formula": "Sb2Te3", "space_group": "R-3m", "property": "point defect", "of": {"defect": "interstitial W"}, "method": {"name": "HSE06 supercell at one k-point, with the atoms relaxed from where r²SCAN+rVV10 left them after a search in PBEsol, and corrected for its size, with r²SCAN+rVV10's changes of energy in a larger supercell of 95 atoms", "program": "VASP 6.6.1, with our DFT code for the band gap and the permittivities, and pydefect 0.10.1 for the correction", "known_error": "Twelve levels of V to Ni in five semiconductors, none an oxide or halide, lay 0.2 eV too near the valence band on average and up to 0.75; those tests had no larger supercell, no relaxation in the hybrid and no 4d or 5d guest. This method failed a later check on impurities in Ge, which was that check's only host with a gap under 1 eV. It missed 9 of 19 measured levels, and we allowed at most a fifth. With each missed one put at a band edge, it was off by 31% of the gap on average, and a guess of mid-gap by 24%. That leaves out 11 more, which it hadn't settled or hadn't been run for."}, "notes": ["Where W has a partly filled d or f shell, its levels are less sure, since its starting structures and spins come from semilocal functionals, and a hybrid too can misplace such a shell.", "Each charge's spin was chosen at a k-point that splits degenerate levels, and in PBEsol unless another came close there, so a higher one may be the true one. Only its likeliest places were calculated, so a lower one may have been missed. Only the nearest neighbours are listed, so longer bonds may be left out.", "Spin–orbit coupling is left out, though it is strong in the 5d shell of W, so any level or spin that involves that shell is less sure.", "The remaining notes are on the crystal's structure and ground state.", "The ground state's two gaps alone don't show whether spin–orbit coupling has inverted the bands.", "Without spin–orbit coupling, a narrow gap in r²SCAN+rVV10 of a compound of Sb, Te, Hg or Tl can be too wide as well as too narrow.", "With spin–orbit coupling a gap in r²SCAN+rVV10 is usually too narrow, unless the bands are inverted, so it needn't be nearer the real one than the gap without."], "caution": "Some of these results are doubtful; see the notes after them.", "values": {"host_band_gap_eV": 0.45, "stable_charges": null, "transition_levels": [{"charges": "+2/+1", "above_valence_band_eV": null, "below_conduction_band_eV": null}, {"charges": "+1/0", "above_valence_band_eV": null, "below_conduction_band_eV": null}]}, "structure": {"cell": {"a": 4.284, "c": 30.999}, "sites": [["Sb", "6c", 0, 0, 0.3971], ["Te", "3a", 0, 0, 0], ["Te", "6c", 0, 0, 0.2148]], "relaxed_in": "r²SCAN+rVV10", "starting_structure": "a measured one from the Crystallography Open Database"}, "ground_state": {"method": "r²SCAN+rVV10", "program": "our DFT code", "energy_above_hull_meV_per_atom": 0, "magnetic_order": "none"}, "notes_on_the_results": {"notes": ["Charges from +4 to +2 were calculated, in a supercell of 50 atoms whose images lie 11.3 Å apart. There, at one mean-value k-point, away from Γ, VASP relaxed 14 defect structures with PBEsol, and then, with r²SCAN+rVV10, the best at each charge that the defect held. A relaxation stops, often at its first step in the second functional, once it is predicted to gain under 4 meV more in the first or 8 meV in the second, and that gain is counted. One that runs out of steps may have up to 50 meV left. The size correction (after Kumagai and Oba) uses a static permittivity of 26 to over 200 by axis, from our DFT code's perturbation theory with r²SCAN. That functional gives this crystal a direct gap of only 0.31 eV, so the permittivity is a rough one, from a coarse k-mesh that avoids the points of high symmetry.", "VASP then relaxed the perfect cell and three of the defect's structures in HSE06, on the same lattice but without dispersion forces. The perfect cell's atoms moved by up to 0.06 Å, which gained 0.09 eV, and the defect's structures were given the same moves beforehand. The valence-band top is the perfect cell's highest level, moved by r²SCAN's step from its k-point to the true top. The gap of 0.45 eV is HSE06's by our DFT code on r²SCAN's structure, plus the 0.01 eV by which relaxing widened it at the cell's k-point. These values leave out spin–orbit coupling, which narrows the ground state's gap by 0.20 eV.", "With r²SCAN+rVV10, VASP also relaxed the states that are stable or nearly so in a larger supercell, of 95 atoms whose images lie 14.9 Å apart, and corrected them likewise. That changed their energies by +0.20 eV at +4, −0.10 eV at +3 and −0.13 eV at +2. HSE06 wasn't run in that cell, and its energies at those charges are given the same changes.", "As the Fermi level rises through the gap, the defect's charge seems to go from +2 to +1, then 0. (+2/+1) isn't settled: at a charge of +1, a further electron may well be held like the one before it, but this method can't show by how much. (+1/0) isn't settled: at a charge of +1, a further electron may well be held like the one before it, but this method can't show by how much. It isn't known whether the defect can turn negative.", "Counting from the valence-band top, the study from r²SCAN+rVV10's energies, in HSE06's gap of 0.44 eV on r²SCAN's structure, has (+2/+1) not settled; (+1/0) not settled. Not all of that study's levels are settled.", "At a charge of +2, with two unpaired electrons and 82% of the atoms' spin on one W, it has 1 Sb at 2.73 Å and 6 Te at 2.75 to 2.94 Å.", "At a charge of +4 it can rearrange, but the best such structure that was found misses being stable by 0.09 eV where it comes nearest: it has 5 Te at 2.48 to 2.84 Å and 1 Sb at 2.80 Å, and one Te atom has moved 0.7 Å away from it.", "The defect's own relaxation in HSE06 gained 0.24 eV at +4, 0.22 eV at +3 and 0.20 eV at +2.", "This defect has settled charges or levels only in r²SCAN+rVV10, so no other functional confirms them.", "The remaining notes are on the crystal's structure and ground state.", "Learned potentials relaxed some other structures of this formula and put them higher, and DFT didn't calculate them, so one may still be lower."]}, "run_times": {"this_property": ["Our DFT code, r²SCAN single point, 2 runs (5 atoms): 3 s (64 k-points) and 5 s (338 k-points) on 4 vCPUs (AMD EPYC 9R45).", "Our DFT code, r²SCAN single point with band energies (5 atoms, 169 k-points, bands at 88 k-points): 3 s on 16 vCPUs (Intel Xeon).", "Our DFT code, r²SCAN single point with band energies, 4 runs (5 atoms): from 3 s (121 k-points, bands at 4 k-points) to 5 s (169 k-points, bands at 23 k-points) on 4 vCPUs, summing to 16 s.", "Our DFT code, HSE06 single point with band energies (5 atoms, 100 k-points, bands at 8 k-points): 64 s on 16 vCPUs (AMD EPYC).", "Our DFT code, r²SCAN DFPT permittivity and Born charges with their ground state (5 atoms, 50 k-points): 73 s on 4 vCPUs (AMD EPYC).", "Our DFT code, r²SCAN DFPT Γ-point phonons with their ground state (5 atoms, 50 k-points): 2.5 min on 4 vCPUs (AMD EPYC).", "pydefect, finite-size charge corrections, 24 runs: 2 to 5 s each on 4 vCPUs (AMD EPYC), summing to 83 s.", "Its runs, timed or not, include those on the perfect crystal, and the semilocal search for the defect's structures."]}}